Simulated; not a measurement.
{"formula": "C16H15NO5S", "space_group": "P-1", "property": "relaxed structure and formation energy", "method": {"name": "r²SCAN+rVV10", "program": "dft", "known_error": "On molecular and organic crystals with hydrogen in our tests, none with a Hubbard U, it put 14 formation energies 0.1 eV per atom below their measured enthalpies, and made volumes 5% too small, on average. Its competing phases and elements may have used any of our builds. Put on one zero, their energies agreed within 0.13 meV per atom in nine of ten, but about one magnetic run in fifty ended in another state."}, "notes": ["The hull is built from a list of measured and predicted phases of these elements, in the same method. Most of those were relaxed by a learned potential and then loosely by DFT, which in a few left the potential's cell as it was.", "The formation energy leaves out zero-point energy, which matters with so much hydrogen, and in our tests those of compounds rich in N–H bonds lay 0.06 to 0.19 eV per atom below their measured enthalpies.", "The cohesive energy is relative to free atoms, and not to free molecules.", "An organic compound can lie far above the hull and still keep, since its bonds change only over high barriers.", "The groups are judged by their atoms' distances, and leave out bonds to metals.", "A label such as C1 counts that element's sites, in the structure's order.", "The formation energy is relative to graphite, H₂ molecules, O₂ molecules, N₂ molecules and orthorhombic S₈.", "Our list of phases has no other structure of this formula, so none was compared.", "In a crystal of molecules, the gap in r²SCAN+rVV10 was typically 35 to 45% narrower than by G₀W₀ in our tests."], "values": {"formation_energy_eV_per_atom": -0.249, "energy_above_hull_meV_per_atom": 237, "cohesive_energy_eV_per_atom": 5.0, "band_gap_eV": 2.83, "gap_is_direct": true, "least_direct_gap_eV": 2.83, "density_g_per_cm3": 1.51, "volume_Å3_per_atom": 9.67, "magnetic_order": "none", "covalent_groups_of_non_metals_per_formula_unit": {"C16H15NO5S": 1}, "dimensions_of_bonding": 0, "is_polar": false, "nearest_neighbours_Å": {"H–N": 1.03, "C–H": 1.08, "C–O": 1.22, "C–C": 1.38, "C–N": 1.4, "O–S": 1.44}, "neighbours": {"C1, C2, C4, C9, C14, C15 and C16": "1 H at 1.08 Å and 2 C at 1.38 to 1.40 Å (C–C–C 119 to 121°)", "C3": "1 N at 1.40 Å and 2 C at 1.40 and 1.41 Å", "C5, C6 and C12": "3 C at 1.39 to 1.50 Å", "C7": "3 H at 1.09 Å and 1 C at 1.50 Å", "C8": "2 C at 1.39 Å (121° apart) and 1 S at 1.75 Å", "C10": "2 O at 1.22 and 1.34 Å (123° apart) and 1 C at 1.49 Å", "C11": "1 H at 1.10 Å, 1 O at 1.23 Å and 1 C at 1.47 Å (O–C–C 125°)", "C13": "3 H at 1.09 Å and 1 O at 1.44 Å", "H1, H2, H4, H5, H6, H7, H8, H9, H10, H11, H12, H13, H14 and H15": "1 C at 1.08 to 1.10 Å", "H3": "1 N at 1.03 Å, facing 1 O at 1.76 Å (N–H···O 140°)", "O1 and O2": "1 S at 1.44 Å", "O3 and O4": "1 C at 1.22 to 1.23 Å", "O5": "2 C at 1.34 and 1.44 Å (115° apart)", "N": "1 H at 1.03 Å, 1 C at 1.40 Å and 1 S at 1.66 Å (C–N–S 124°)", "S": "2 O at 1.44 Å (120° apart), 1 N at 1.66 Å and 1 C at 1.75 Å"}, "lowest_mixture_of_other_formulas": [{"formula": "C", "share_of_atoms": 0.414}, {"formula": "H2O", "space_group": "R-3", "share_of_atoms": 0.395, "formation_energy_eV_per_atom": -1.067, "structure_is_from": "the Materials Project"}, {"formula": "(NH4)2S", "space_group": "Fm-3m", "share_of_atoms": 0.109, "formation_energy_eV_per_atom": -0.377, "structure_is_from": "OQMD"}, {"formula": "(NH4)2S5", "space_group": "P2_1/c", "share_of_atoms": 0.049, "formation_energy_eV_per_atom": -0.3, "structure_is_from": "the Materials Project"}, {"formula": "CH4", "space_group": "I-43m", "share_of_atoms": 0.033, "formation_energy_eV_per_atom": -0.258, "structure_is_from": "the Materials Project"}], "energy_above_that_mixture_meV_per_atom": 237}, "structure": {"cell": {"a": 8.552, "b": 8.817, "c": 11.153, "alpha": 77.77, "beta": 87.45, "gamma": 63.59}, "sites": [["C", "2i", 0.0309, 0.0577, 0.282], ["C", "2i", 0.0578, 0.1944, 0.3009], ["C", "2i", 0.1116, 0.896, 0.3629], ["C", "2i", 0.1605, 0.1752, 0.4017], ["C", "2i", 0.2244, 0.8711, 0.4618], ["C", "2i", 0.2421, 0.0157, 0.4824], ["C", "2i", 0.2377, 0.3744, 0.9974], ["C", "2i", 0.2741, 0.6809, 0.1501], ["C", "2i", 0.2813, 0.8196, 0.067], ["C", "2i", 0.3326, 0.0021, 0.598], ["C", "2i", 0.336, 0.6955, 0.5313], ["C", "2i", 0.4077, 0.3562, 0.9451], ["C", "2i", 0.4316, 0.146, 0.7076], ["C", "2i", 0.4192, 0.493, 0.8617], ["C", "2i", 0.4228, 0.524, 0.1858], ["C", "2i", 0.4403, 0.7993, 0.0195], ["H", "2i", -0.0065, 0.3205, 0.2399], ["H", "2i", 0.0566, 0.925, 0.7924], ["H", "2i", 0.1446, 0.6494, 0.4179], ["H", "2i", 0.1715, 0.2861, 0.4191], ["H", "2i", 0.1385, 0.5092, 0.9772], ["H", "2i", 0.1886, 0.2984, 0.9591], ["H", "2i", 0.1644, 0.9397, 0.0377], ["H", "2i", 0.253, 0.3278, 0.097], ["H", "2i", 0.3044, 0.6165, 0.8352], ["H", "2i", 0.3385, 0.1461, 0.7775], ["H", "2i", 0.4146, 0.4148, 0.2468], ["H", "2i", 0.459, 0.6776, 0.572], ["H", "2i", 0.4409, 0.2677, 0.6884], ["H", "2i", 0.4456, 0.9048, 0.9516], ["H", "2i", 0.4412, 0.9643, 0.2635], ["O", "2i", 0.0643, 0.1498, 0.8626], ["O", "2i", 0.0721, 0.5414, 0.2486], ["O", "2i", 0.3054, 0.5705, 0.539], ["O", "2i", 0.3654, 0.8862, 0.6887], ["O", "2i", 0.3675, 0.1367, 0.5931], ["N", "2i", 0.081, 0.7574, 0.349], ["S", "2i", 0.0758, 0.7061, 0.2149]], "relaxed_in": "r²SCAN+rVV10", "before_relaxation": {"source": "a measured one from the Crystallography Open Database", "space_group": "P-1", "cell": {"a": 8.78, "b": 8.881, "c": 11.517, "alpha": 77.87, "beta": 87.18, "gamma": 64.17}, "sites": [["C", "2i", 0.0426, 0.0564, 0.284], ["C", "2i", 0.0655, 0.192, 0.3048], ["C", "2i", 0.1188, 0.8977, 0.3597], ["C", "2i", 0.1604, 0.1732, 0.4035], ["C", "2i", 0.2226, 0.8737, 0.4577], ["C", "2i", 0.2373, 0.0168, 0.4808], ["C", "2i", 0.2443, 0.363, 0.9934], ["C", "2i", 0.2802, 0.6879, 0.1496], ["C", "2i", 0.2866, 0.8194, 0.0644], ["C", "2i", 0.3239, 0.0032, 0.5938], ["C", "2i", 0.3267, 0.7004, 0.5271], ["C", "2i", 0.4121, 0.3466, 0.944], ["C", "2i", 0.4148, 0.1495, 0.7016], ["C", "2i", 0.4235, 0.4767, 0.8599], ["C", "2i", 0.4247, 0.5387, 0.1865], ["C", "2i", 0.4408, 0.8005, 0.019], ["H", "2i", 0.0169, 0.2973, 0.252], ["H", "2i", 0.0245, 0.9287, 0.7813], ["H", "2i", 0.0777, 0.6937, 0.4038], ["H", "2i", 0.1724, 0.2667, 0.418], ["H", "2i", 0.1756, 0.4793, 0.9999], ["H", "2i", 0.1872, 0.331, 0.9411], ["H", "2i", 0.1887, 0.9191, 0.0379], ["H", "2i", 0.2634, 0.2891, 0.0705], ["H", "2i", 0.3261, 0.5771, 0.834], ["H", "2i", 0.3346, 0.1478, 0.761], ["H", "2i", 0.4194, 0.449, 0.2424], ["H", "2i", 0.4225, 0.6839, 0.569], ["H", "2i", 0.4257, 0.2544, 0.6913], ["H", "2i", 0.4458, 0.8892, 0.9619], ["H", "2i", 0.4772, 0.9456, 0.2736], ["O", "2i", 0.0459, 0.1503, 0.8612], ["O", "2i", 0.0845, 0.5476, 0.2428], ["O", "2i", 0.2972, 0.5782, 0.5339], ["O", "2i", 0.3542, 0.89, 0.6795], ["O", "2i", 0.3566, 0.1372, 0.5903], ["N", "2i", 0.0925, 0.7586, 0.3419], ["S", "2i", 0.0876, 0.7103, 0.2127]]}}, "measured": ["Measured at 297 K: a = 8.780 Å, b = 8.881 Å, c = 11.517 Å, α = 77.87°, β = 87.18° and γ = 64.17° (Mu et al., The Journal of organic chemistry, 2017; COD 4037487). The relaxed volume is 6.9% smaller. In the measured cell, the relaxed fractional coordinates put every atom but H within 0.17 Å of its measured place, and every H within 0.56 Å. A measured place of H is often rough, above all where it was found with X-rays, which hardly see H and put it too near the atom that it is bonded to."], "notes_on_the_results": {"notes": ["DFT reaches this structure both by itself and after a learned potential has taken the relaxation's first steps. No distortion of lower symmetry was looked for, except any that an order of spins or orbitals brings, so the crystal may be unstable against one.", "Its volume ends 7% smaller than in the measured structure from which it began. The calculation leaves out thermal and zero-point expansion.", "The strongest bonds, judged by their lengths, form separate C₁₆H₁₅O₅NS groups, and the shortest contact between those is H–H at 2.15 Å. Between atoms other than H it is C–O at 3.05 Å.", "No moments survive from a start with parallel spins.", "The band gap is direct, at a point near k = (0.39, −0.18, 0.26). The conduction bands are as low at the zone-boundary point k = (0, 0.5, 0), to within 0.01 eV. Here k is in the reciprocal axes of the conventional cell."]}, "run_times": {"relaxation_and_ground_state": ["The learned potential PET-MAD, first guess at the structure, which DFT may not use (76 atoms): 74 s on 4 vCPUs (AMD EPYC).", "r²SCAN+rVV10 single point, 2 runs (76 atoms, 18 k-points, spin-polarised): 33 to 34 s each on 16 vCPUs (Intel Xeon).", "r²SCAN+rVV10 relaxation, 3 runs (76 atoms): from 42 s (60 k-points, 2 steps) to 2.3 min (18 k-points, 16 steps) on 16 vCPUs (Intel Xeon), summing to 4.1 min.", "r²SCAN+rVV10 single point with band energies, 3 runs (76 atoms, 18 k-points): from 22 s (bands at 15 k-points) to 47 s (bands at 96 k-points) on 16 vCPUs (Intel Xeon), summing to 1.9 min.", "Together these used 2.0 vCPU-hours."]}}